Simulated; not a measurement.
{"formula": "NiTi3Te6", "space_group": "R-3", "property": "band gap", "method": {"name": "HSE06, without phonons or spin–orbit coupling", "program": "dft", "known_error": "In our tests HSE06 left no gap in two magnets that are measured to have one of about 1 eV or more."}, "notes": ["The calculation keeps the crystal's symmetry, so it could miss a gap that needs orbitals or charges to order, or atoms to pair.", "The remaining notes are on the crystal's structure and ground state.", "r²SCAN can give a metal moments that are too large, or that the real one lacks, and can choose the wrong order."], "caution": "Some of these results are doubtful; see the notes after them.", "structure": {"cell": {"a": 6.663, "c": 19.194}, "sites": [["Ni", "3a", 0, 0, 0], ["Ti", "3b", 0, 0, 0.5], ["Ti", "6c", 0, 0, 0.1657], ["Te", "18f", 0.0002, 0.3351, 0.9206]], "relaxed_in": "r²SCAN", "starting_structure": "a calculated one from the Open Quantum Materials Database"}, "values": {"band_gap_eV": 0.0, "sizes_of_the_largest_moments_within_atomic_spheres_μB": {"Ni": 1.22, "Ti": 0.78}}, "ground_state": {"method": "r²SCAN", "program": "dft", "energy_above_hull_meV_per_atom": 63, "band_gap_eV": 0.0, "band_gap_with_spin_orbit_eV": 0.0, "magnetic_order": "ferrimagnetic"}, "notes_on_the_results": {"notes": ["Neither spin has a gap at the Fermi level in HSE06.", "HSE06's state is the lower of two that were found with the d or f orbitals filled differently, by 6 meV per atom."]}, "run_times": {"this_property": ["HSE06 single point with band energies, 2 runs (10 atoms, 4×4×4 k-mesh, bands at 7 k-points, spin-polarised): 92 s to 3.5 min each on 16 vCPUs (AMD EPYC).", "PBEsol+U single point, 3 runs (10 atoms, 16 k-points, spin-polarised): 15 s to 2.9 min each on 4 vCPUs, summing to 5.6 min.", "PBEsol+U search for the lowest filling of the orbitals (10 atoms, 16 k-points, spin-polarised, light settings): 2.1 min on 4 vCPUs (Intel Xeon).", "PBEsol+U single point, 5 runs (10 atoms, 16 k-points, spin-polarised): 14 to 40 s each on 4 vCPUs, summing to 2.1 min.", "Together these used 2.0 vCPU-hours."]}}